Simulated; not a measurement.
{"formula": "Ca3MgZn3", "space_group": "P2_1/m", "property": "Bader charges", "method": {"name": "r²SCAN, with Bader's analysis of the density", "program": "our DFT code", "known_error": "In our tests on over 100 crystals, our DFT code's and VASP's mean charges of an element differed by 0.01 e in the median, and by about 0.3 e at most, in perchlorates, where our DFT code's match a calculation with all the electrons."}, "notes": ["Sites are numbered by element in the order of the structure's list, and are given only where an element's atoms differ by 0.05 e or more.", "A Bader charge is not an oxidation state: in a salt it's usually smaller, and in an alloy it also counts how the atoms share the space.", "Our own script averages the atoms' charges, and gives any maximum of the density on a bond between two like atoms of a non-metal or metalloid to those atoms.", "Electrons between the atoms, as in an electride, count as an atom's unless the density has a maximum there."], "values": {"mean_charges_e": {"Ca": 1.21, "Mg": 1.2, "Zn": -1.61}, "charges_of_unlike_sites_e": {"Ca1": 1.28, "Ca2": 1.1, "Ca3": 1.24, "Zn1": -1.64, "Zn2": -1.43, "Zn3": -1.75}, "mean_basin_volumes_Å3": {"Ca": 21.5, "Mg": 11.1, "Zn": 38.3}}, "structure": {"cell": {"a": 8.942, "b": 4.387, "c": 10.403, "beta": 110.92}, "sites": [["Ca", "2e", 0.0269, 0.25, 0.2614], ["Ca", "2e", 0.6715, 0.25, 0.4174], ["Ca", "2e", 0.6868, 0.25, 0.8636], ["Mg", "2e", 0.2796, 0.25, 0.8317], ["Zn", "2e", 0.0571, 0.25, 0.562], ["Zn", "2e", 0.059, 0.25, 0.9729], ["Zn", "2e", 0.5261, 0.25, 0.0808]], "relaxed_in": "r²SCAN", "starting_structure": "a calculated one from the Alexandria database"}, "ground_state": {"method": "r²SCAN", "program": "our DFT code", "energy_above_hull_meV_per_atom": 41, "magnetic_order": "none"}, "notes_on_the_results": {"notes": ["The remaining notes are on the crystal's structure and ground state.", "Another structure of this formula, one from Alexandria in space group C2/m, lies 18 meV per atom below the crystal."]}, "run_times": {"this_property": ["Our DFT code, r²SCAN single point with Bader charges (14 atoms, 240 k-points): 21 s on 16 vCPUs (AMD EPYC)."]}}